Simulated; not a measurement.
{"material": "amorphous SiO₂/largely crystalline HfO₂ with an oxide layer of 50% In and 50% Sr", "family": "dipole layers between amorphous silica and largely crystalline hafnia", "design": {"dopant": "Sr", "codopant": "In", "share": 50}, "added_cations_1e14_per_cm2": {"In": 3.63, "Sr": 3.63}, "method": "Learned potentials made this structure. NEP89 quenched the two films, and PET-MAD relaxed them, and then, with every mass set to 25 u, melted the middle of the stack at 5000 K, held it at 3200 K for 4.5 ps, cooled it to 1400 K in 9 ps and then to 100 K, and relaxed it. r²SCAN at 500 eV (PAW, Γ point, dipole correction) then relaxed it for up to 12 steps, towards 0.12 eV/Å. Atoms tagged 0 stayed where the potentials put them, and those tagged 2 moved as one body. The undoped stacks' and crystalline oxides' values were calculated beforehand in the DFT code, with the same PAW files. A threshold shift is the vacuum step of a blank, which is the same stack with a layer of HfO₂, less this stack's.", "check_against_measurements": "This method missed its check: for six elements, differences between mean shifts were 0.32 V off, where 0.25 was allowed and predicting no change gives 0.44. That supports a large change's direction, and not its size. The other quantities are unchecked. No measured shift was compared for In. Measured with Sr alone, in other stacks: the most negative of five caps of unknown dose (Kirsch et al., Applied Physics Letters, 2008), whose shifts were 0.25 to 0.6 V in size (Sivasubramani et al., VLSI Symposium 2007).", "limits": "There is no silicon channel, gate metal or fixed charge, and the layer was put at the interface by hand. The potentials have no explicit long-range electrostatics. PET-MAD's energies favour large dipoles more than r²SCAN's do, so it probably exaggerates differences between layers. The slab's free faces can set its gap. The melt's height is fixed by an assumed volume for each oxide, which the added thickness mostly repeats.", "note": "This is one small glass. Its step scatters from glass to glass by 0.6 to 1.2 V, depending on the layer, so only the mean of many is a prediction. A state's shares are as the DFT code divides it among the atoms, and another division would give other shares.", "zero_of_the_shifts": "The blank only adds HfO₂ to HfO₂, which should shift nothing, yet its vacuum step lies 0.26 ± 0.05 V from that of the stack with no layer, for an unknown cause. So the zero of these shifts is unsure by about that much, and those from the blank were mostly more negative than the measured ones.", "threshold_shift_of_all_cells_V": {"mean": -0.814, "standard_error": 0.07, "cells": 127, "mean_from_the_stack_with_no_layer": -0.549}, "r2SCAN": {"vacuum_step_hafnia_less_silica_eV": -1.109, "slab_gap_eV": 3.745, "highest_filled_state_shares": {"O": 0.96, "Si": 0.0, "Hf": 0.03, "In": 0.01, "Sr": 0.0}, "lowest_empty_state_shares": {"O": 0.58, "Si": 0.04, "Hf": 0.09, "In": 0.25, "Sr": 0.05}, "threshold_shift_V": -0.713, "largest_force_left_eV_per_angstrom": 0.11, "dopants": {"In": {"effective_coordination_number": 4.99, "oxygen_bond_angstrom": 2.149, "share_of_its_oxygens_on_Si": 0.47, "share_of_its_oxygens_on_Hf": 0.59}, "Sr": {"effective_coordination_number": 5.15, "oxygen_bond_angstrom": 2.527, "share_of_its_oxygens_on_Si": 0.33, "share_of_its_oxygens_on_Hf": 0.71}}, "Si_O_Si_bridges": 42, "oxygens_on_one_Si": 12, "O_O_bonds": 0}, "structure_from_the_learned_potentials": {"cell_angstrom": [10.5, 10.5, 29.0], "elements": "O O Si O O O O O O Si Si Si Si O O Si O Si O O O Si Si O O Si O O Si O O O O Si O Si Si O O Si O O O O O O O O Si O O O Si O O O O Si Si Si Si O Si Si O O O O O Si O O Hf O O Hf O Hf Hf O O O Hf Hf O O Hf O Hf O Hf O O O Hf O Hf O O O O O Hf O O O O O O O O O O O O O O O O Hf O O Hf Hf O O O Hf O O Hf Hf O O O Hf O O Hf Hf O Hf Hf Hf O In O Sr O In O O O In O Sr O Sr O Sr O In", "tags": "110010010100100011101110111010101001111001101001011001010110000100111010212121212121211122222212111112212222111211112111111211222211222212212122111111111111111111", "positions_angstrom": [[7.189, 0.29, 13.893], [4.664, 8.431, 9.905], [0.344, 5.976, 6.171], [9.718, 9.804, 5.36], [4.196, 2.709, 10.54], [4.152, 6.838, 7.858], [7.251, 0.693, 5.244], [9.18, 1.911, 9.628], [0.529, 8.757, 7.479], [4.682, 8.24, 11.518], [0.458, 9.596, 8.851], [3.5, 6.407, 6.431], [5.741, 5.33, 11.687], [6.832, 5.11, 6.722], [0.654, 3.058, 7.903], [5.507, 4.121, 6.59], [7.083, 0.205, 9.682], [0.683, 5.038, 14.257], [7.719, 5.651, 9.035], [6.113, 8.684, 7.864], [1.096, 2.528, 10.487], [5.334, 3.5, 9.655], [8.416, 5.703, 10.518], [4.323, 5.068, 5.974], [1.222, 1.033, 15.08], [9.584, 8.398, 11.242], [2.946, 2.597, 12.99], [5.189, 3.599, 8.098], [0.245, 2.067, 9.201], [5.562, 2.706, 5.718], [7.33, 5.134, 11.636], [8.28, 10.356, 7.448], [5.446, 9.418, 12.308], [6.818, 10.139, 8.131], [4.544, 0.043, 5.328], [8.175, 1.59, 13.512], [4.295, 2.698, 12.174], [3.108, 8.226, 11.9], [9.722, 9.26, 9.835], [5.759, 1.071, 5.881], [3.595, 9.379, 7.478], [0.641, 7.783, 11.448], [6.755, 2.83, 9.92], [9.48, 6.137, 7.101], [9.617, 9.637, 15.558], [8.721, 3.647, 7.452], [3.735, 7.748, 5.469], [1.829, 9.262, 9.726], [0.486, 8.895, 5.844], [7.861, 1.764, 11.912], [9.798, 4.979, 10.433], [1.92, 6.02, 6.649], [4.563, 8.34, 8.282], [8.186, 7.83, 18.791], [1.916, 9.595, 5.4], [5.136, 5.023, 10.212], [0.292, 7.362, 5.275], [1.795, 8.973, 11.322], [5.636, 0.118, 13.374], [8.717, 0.44, 5.976], [3.476, 9.358, 5.85], [0.119, 4.393, 5.693], [10.071, 3.192, 6.687], [7.744, 1.607, 10.298], [9.642, 1.796, 5.974], [0.574, 0.648, 8.475], [1.48, 10.303, 12.205], [9.281, 9.219, 12.554], [5.269, 1.514, 12.647], [8.234, 5.179, 7.589], [0.778, 4.298, 12.846], [5.866, 0.78, 7.478], [6.628, 5.867, 22.229], [9.783, 1.344, 13.528], [4.879, 6.98, 21.938], [8.303, 4.23, 16.173], [6.626, 4.494, 23.701], [3.475, 1.854, 18.54], [1.38, 3.203, 23.329], [1.809, 5.717, 17.575], [3.13, 4.494, 23.7], [3.158, 0.459, 20.091], [8.379, 8.454, 23.325], [5.653, 6.865, 16.646], [1.381, 9.709, 21.742], [4.469, 0.08, 17.779], [8.576, 9.569, 19.674], [6.633, 10.238, 19.838], [3.127, 5.867, 22.227], [3.128, 9.744, 23.701], [10.129, 0.62, 22.225], [10.128, 4.497, 23.702], [3.129, 2.053, 23.756], [6.629, 7.303, 23.754], [1.384, 6.822, 19.174], [1.38, 4.458, 21.745], [10.477, 0.727, 16.62], [5.312, 7.872, 18.388], [6.582, 5.73, 20.069], [1.919, 3.034, 18.838], [2.063, 4.747, 15.16], [8.377, 4.458, 21.746], [8.379, 3.203, 23.329], [8.896, 10.222, 17.792], [10.129, 2.055, 23.753], [3.128, 7.303, 23.752], [4.879, 1.732, 21.939], [10.129, 7.306, 23.753], [10.101, 0.554, 20.114], [4.828, 10.458, 14.763], [4.85, 2.974, 19.26], [8.377, 9.708, 21.741], [0.713, 6.673, 14.339], [10.19, 5.698, 19.923], [3.346, 2.311, 16.531], [0.014, 8.452, 19.776], [8.378, 6.983, 21.937], [6.671, 5.256, 15.685], [1.524, 0.33, 17.8], [9.032, 8.152, 16.877], [3.06, 5.831, 20.082], [10.158, 2.626, 17.09], [1.952, 7.103, 15.875], [6.628, 0.618, 22.228], [0.61, 7.845, 17.314], [2.02, 8.986, 15.148], [10.128, 9.746, 23.695], [1.38, 8.453, 23.325], [4.878, 9.705, 21.744], [1.38, 1.735, 21.938], [8.352, 5.778, 19.066], [1.348, 9.911, 19.616], [4.88, 4.456, 21.743], [6.629, 2.053, 23.754], [6.629, 9.744, 23.7], [4.879, 8.451, 23.327], [3.975, 6.956, 15.66], [8.378, 1.734, 21.937], [3.128, 0.618, 22.229], [4.787, 4.92, 19.509], [1.378, 6.983, 21.936], [4.744, 9.394, 19.411], [10.128, 5.869, 22.229], [4.88, 3.202, 23.327], [8.139, 3.977, 18.226], [0.298, 9.732, 13.876], [7.124, 8.246, 16.204], [10.227, 3.066, 19.741], [5.278, 6.828, 12.063], [3.042, 0.228, 15.768], [9.956, 4.494, 15.137], [2.714, 8.44, 19.34], [8.496, 7.271, 10.941], [0.968, 2.138, 12.563], [5.023, 4.168, 12.644], [6.668, 0.118, 16.431], [4.917, 5.225, 17.606], [1.475, 5.099, 10.707], [7.798, 2.608, 14.768], [4.467, 4.138, 15.206], [8.841, 6.109, 17.073], [1.512, 3.701, 16.894]]}, "structure_after_r2SCAN": {"cell_angstrom": [10.5, 10.5, 29.0], "elements": "O O Si O O O O O O Si Si Si Si O O Si O Si O O O Si Si O O Si O O Si O O O O Si O Si Si O O Si O O O O O O O O Si O O O Si O O O O Si Si Si Si O Si Si O O O O O Si O O Hf O O Hf O Hf Hf O O O Hf Hf O O Hf O Hf O Hf O O O Hf O Hf O O O O O Hf O O O O O O O O O O O O O O O O Hf O O Hf Hf O O O Hf O O Hf Hf O O O Hf O O Hf Hf O Hf Hf Hf O In O Sr O In O O O In O Sr O Sr O Sr O In", "tags": "110010010100100011101110111010101001111001101001011001010110000100111010212121212121211122222212111112212222111211112111111211222211222212212122111111111111111111", "positions_angstrom": [[7.208, 0.03, 13.766], [4.669, 8.372, 9.896], [0.344, 5.976, 6.171], [9.718, 9.804, 5.36], [4.209, 2.603, 10.482], [4.152, 6.838, 7.858], [7.251, 0.693, 5.244], [9.176, 1.889, 9.591], [0.529, 8.757, 7.479], [4.657, 8.076, 11.486], [0.458, 9.596, 8.851], [3.5, 6.407, 6.431], [5.768, 5.209, 11.697], [6.832, 5.11, 6.722], [0.654, 3.058, 7.903], [5.507, 4.121, 6.59], [7.082, 0.165, 9.681], [0.646, 4.764, 14.143], [7.684, 5.596, 9.032], [6.113, 8.684, 7.864], [1.116, 2.429, 10.479], [5.35, 3.432, 9.641], [8.409, 5.618, 10.496], [4.323, 5.068, 5.974], [1.237, 0.677, 14.996], [9.581, 8.298, 11.177], [2.992, 2.398, 12.938], [5.189, 3.599, 8.098], [0.24, 2.058, 9.191], [5.562, 2.706, 5.718], [7.361, 5.046, 11.646], [8.28, 10.356, 7.448], [5.353, 9.279, 12.271], [6.818, 10.139, 8.131], [4.544, 0.043, 5.328], [8.217, 1.327, 13.461], [4.33, 2.552, 12.109], [3.07, 7.963, 11.793], [9.726, 9.25, 9.833], [5.759, 1.071, 5.881], [3.595, 9.379, 7.478], [0.625, 7.644, 11.314], [6.772, 2.78, 9.929], [9.48, 6.137, 7.101], [9.64, 9.27, 15.451], [8.721, 3.647, 7.452], [3.735, 7.748, 5.469], [1.842, 9.203, 9.672], [0.486, 8.895, 5.844], [7.92, 1.648, 11.889], [9.785, 4.889, 10.369], [1.92, 6.02, 6.649], [4.563, 8.34, 8.282], [8.113, 7.472, 18.646], [1.916, 9.595, 5.4], [5.148, 4.938, 10.228], [0.292, 7.362, 5.275], [1.805, 8.802, 11.235], [5.641, -0.019, 13.291], [8.717, 0.44, 5.976], [3.476, 9.358, 5.85], [0.119, 4.393, 5.693], [10.071, 3.192, 6.687], [7.763, 1.554, 10.283], [9.642, 1.796, 5.974], [0.574, 0.648, 8.475], [1.536, 10.105, 12.169], [9.327, 9.033, 12.546], [5.338, 1.382, 12.547], [8.234, 5.179, 7.589], [0.752, 4.02, 12.742], [5.866, 0.78, 7.478], [6.547, 5.419, 22.082], [9.815, 1.094, 13.505], [4.798, 6.532, 21.791], [8.299, 3.869, 16.085], [6.546, 4.046, 23.554], [3.33, 1.498, 18.439], [1.3, 2.755, 23.182], [1.812, 5.347, 17.444], [3.049, 4.046, 23.553], [3.069, 0.058, 19.951], [8.298, 8.006, 23.178], [5.667, 6.489, 16.489], [1.301, 9.261, 21.596], [4.347, -0.264, 17.619], [8.481, 9.205, 19.522], [6.547, 9.879, 19.701], [3.047, 5.419, 22.08], [3.047, 9.296, 23.554], [10.048, 0.172, 22.078], [10.048, 4.049, 23.555], [3.048, 1.605, 23.609], [6.548, 6.855, 23.607], [1.333, 6.415, 19.051], [1.299, 4.01, 21.598], [10.416, 0.398, 16.483], [5.285, 7.592, 18.176], [6.508, 5.338, 19.939], [1.787, 2.68, 18.728], [2.017, 4.459, 15.046], [8.296, 4.011, 21.6], [8.298, 2.755, 23.182], [8.835, 9.877, 17.649], [10.048, 1.607, 23.606], [3.047, 6.855, 23.605], [4.798, 1.284, 21.792], [10.048, 6.858, 23.606], [10.021, 0.139, 19.977], [4.836, 10.363, 14.679], [4.755, 2.58, 19.109], [8.296, 9.26, 21.594], [0.712, 6.399, 14.203], [10.124, 5.295, 19.789], [3.247, 2.007, 16.446], [-0.063, 8.038, 19.618], [8.297, 6.535, 21.791], [6.658, 4.871, 15.572], [1.422, -0.003, 17.702], [9.022, 7.783, 16.749], [2.994, 5.421, 19.944], [10.071, 2.303, 16.914], [1.973, 6.742, 15.755], [6.548, 0.17, 22.082], [0.602, 7.466, 17.172], [2.105, 8.636, 15.06], [10.047, 9.298, 23.548], [1.299, 8.006, 23.178], [4.798, 9.257, 21.597], [1.299, 1.287, 21.791], [8.286, 5.426, 18.953], [1.261, 9.495, 19.479], [4.799, 4.008, 21.596], [6.549, 1.605, 23.608], [6.548, 9.296, 23.553], [4.798, 8.003, 23.181], [3.999, 6.551, 15.498], [8.298, 1.286, 21.791], [3.048, 0.17, 22.082], [4.728, 4.52, 19.381], [1.298, 6.535, 21.79], [4.648, 9.03, 19.257], [10.047, 5.421, 22.082], [4.799, 2.754, 23.18], [8.091, 3.623, 18.137], [0.396, 9.4, 13.828], [7.142, 7.874, 16.02], [10.076, 2.659, 19.606], [5.295, 6.703, 12.063], [3.047, -0.099, 15.716], [9.924, 4.221, 15.017], [2.654, 8.041, 19.2], [8.483, 7.196, 10.861], [1.009, 1.879, 12.531], [5.048, 4.012, 12.609], [6.64, -0.274, 16.333], [4.906, 4.888, 17.499], [1.468, 4.975, 10.688], [7.797, 2.272, 14.756], [4.425, 3.788, 15.131], [8.813, 5.749, 16.979], [1.443, 3.361, 16.767]]}, "run_times": ["melt and quench of 2 cells with the learned potential PET-MAD, 64 runs (162 atoms): 3,182 to 5,678 s each on 4 vCPUs (AMD EPYC, Intel Xeon).", "r²SCAN relaxation, 128 runs (162 atoms): 132 to 921 s each on 16 vCPUs (AMD EPYC, Intel Xeon).", "HSE06 single point, 4 runs (162 atoms): 503 to 770 s each on 16 vCPUs (AMD EPYC)."]}